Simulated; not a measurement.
{"formula": "LiTaO3", "space_group": "P4mm", "property": "band gap", "method": {"name": "HSE06, without phonons or spin–orbit coupling, but for the values that name the coupling", "program": "dft", "known_error": "In our tests on 25 oxides of early transition metals to which it gave 2 to 4 eV, HSE06 missed the measured gap, mostly an edge of absorption, by 0.4 eV on average, and was usually too wide."}, "notes": ["The change that spin–orbit coupling makes to the gap is from HSE06 made self-consistent with it."], "values": {"band_gap_eV": 3.82, "gap_type": "indirect", "valence_top_at": "R", "conduction_bottom_at": "Γ", "least_direct_gap_eV": 4.86, "least_direct_gap_at": "Γ", "band_gap_with_spin_orbit_eV": 3.81, "least_direct_gap_with_spin_orbit_eV": 4.77}, "measured": ["Measured on LiTaO3 (R3c): band gap 4.7 eV.", "Measured on LiTaO3 (R3c): band gap 4.8 eV.", "Measured on LiTaO3 (R3c): band gap 4.71 eV (UV absorption edge).", "Measured on LiTaO3 (R3c): smallest direct gap 4.9 eV (298 K)."], "structure": {"cell": {"a": 3.916, "c": 4.022}, "sites": [["Li", "1a", 0, 0, 0], ["Ta", "1b", 0.5, 0.5, 0.2644], ["O", "1b", 0.5, 0.5, 0.7168], ["O", "2c", 0.5, 0, 0.1911]], "relaxed_in": "r²SCAN", "starting_structure": "a calculated one from the Open Quantum Materials Database"}, "ground_state": {"method": "r²SCAN", "program": "dft", "energy_above_hull_meV_per_atom": 93, "band_gap_eV": 2.81, "band_gap_with_spin_orbit_eV": 2.79, "magnetic_order": "none"}, "notes_on_the_results": {"notes": ["The remaining notes are on the crystal's structure and ground state.", "The crystal lies 93 meV per atom above another structure of this formula, a measured one (COD 2101846) in space group R3c."]}, "run_times": {"this_property": ["HSE06 single point with band energies, 2 runs (5 atoms): 6 s (54 k-points, bands at 1 k-point) and 7 s (128 k-points, bands at 5 k-points) on 16 vCPUs (AMD EPYC).", "HSE06+SOC single point with band energies (5 atoms, 54 k-points, bands at 1 k-point): 13 s on 16 vCPUs (AMD EPYC).", "Together these used 6.9 vCPU-minutes."]}}